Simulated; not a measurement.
{"formula": "La3Ag2Ga9", "space_group": "Immm", "property": "Bader charges", "method": {"name": "r²SCAN, with Bader's analysis of the density", "program": "our DFT code", "known_error": "In our tests on over 100 crystals, our DFT code's and VASP's mean charges of an element differed by 0.01 e in the median, and by about 0.3 e at most, in perchlorates, where our DFT code's match a calculation with all the electrons."}, "notes": ["Sites are numbered by element in the order of the structure's list, and are given only where an element's atoms differ by 0.05 e or more.", "A Bader charge is not an oxidation state: in a salt it's usually smaller, and in an alloy it also counts how the atoms share the space.", "Our own script averages the atoms' charges, and gives any maximum of the density on a bond between two like atoms of a non-metal or metalloid to those atoms.", "Electrons between the atoms, as in an electride, count as an atom's unless the density has a maximum there."], "values": {"mean_charges_e": {"La": 1.41, "Ag": -0.47, "Ga": -0.37}, "charges_of_unlike_sites_e": {"Ga1": -0.35, "Ga2": -0.33, "Ga3": -0.4}, "mean_basin_volumes_Å3": {"La": 22.6, "Ag": 21.0, "Ga": 19.8}}, "structure": {"cell": {"a": 4.415, "b": 9.86, "c": 13.242}, "sites": [["La", "2a", 0, 0, 0], ["La", "4i", 0, 0, 0.3175], ["Ag", "4h", 0, 0.2231, 0.5], ["Ga", "2d", 0.5, 0, 0.5], ["Ga", "8l", 0, 0.2703, 0.1416], ["Ga", "8l", 0, 0.3703, 0.3315]], "relaxed_in": "r²SCAN", "starting_structure": "a calculated one from the Alexandria database"}, "ground_state": {"method": "r²SCAN", "program": "our DFT code", "energy_above_hull_meV_per_atom": 53, "magnetic_order": "none"}, "run_times": {"this_property": ["Our DFT code, r²SCAN single point with Bader charges (14 atoms, 324 k-points): 22 s on 16 vCPUs (Intel Xeon)."]}}